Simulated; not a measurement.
{"material": "amorphous Hf₉₄Si₆ oxynitride with 40% N", "family": "amorphous high-κ oxides", "design": {"base": "Hf", "second": "Si", "second_percent": 6, "third": null, "third_percent": 0, "fourth": null, "fourth_percent": 0, "nitrogen": 40}, "nominal_atomic_percent": {"Hf": 35.25, "N": 25.0, "O": 37.5, "Si": 2.25}, "method": "One cell of this glass, which learned potentials quenched from the melt and DFT then relaxed. One cell's values scatter about the glass's. Springs kept the hot anions from pairing. So fast a quench leaves more disorder than a real glass has, and the composition may really crystallise or unmix. VASP then calculated the cells in r²SCAN+rVV10 at one k-point, without spin. A cell counts as relaxed if no force is over 0.15 eV/Å. A learned potential proposes how the ions follow a strain or a field, and directions in which it slides are pinned. That can leave one cell's modulus a fifth too high. The moduli are Voigt's averages, an upper bound. Neighbours are counted within 1.32 times the cation's usual distance to its three nearest anions, and their means are over the cations. The mean bond length averages each kind of bond's median. The formation energy is from the elements' crystals and molecules, whose runs had their own cutoff and k-meshes, with no correction. The electrons' responses are plain r²SCAN's. The spectrum is of independent electrons on a finer mesh, with the empty bands raised by HSE06's shift. Tauc's line is fitted where α is 30,000 to 200,000 per cm, and no gap is given where it ends well below the cells' lowest transitions. The index is at 633 nm, from ε∞ in a finite field, with that spectrum's dispersion.", "check_against_measurements": {"summary": "Against measurements on dense films and bulk glasses of oxides and oxynitrides, this method's mean error, and its root-mean-square error in a change, were: density 1% low and 5% (45 cases); Young's modulus 18% low and 21% (29 cases); index 1% high and 3% (34 cases); dielectric constant κ 3% low and 37% (76 cases); Tauc gap 13% low and 23% (31 cases, and 1 with no value). Over amorphous materials of all sorts, they were 1% high and 2% for 50 bond lengths, and 1% high and 13% for 53 coordination numbers. No formation energy or thermal conductivity was compared.", "properties": {"density": {"bar": "met", "least_change_taken_as_resolved": "12%"}, "Young's modulus": {"bar": "missed, with an error in a change of 21% (23% among films), against a bar of 11% and 64% for predicting no change", "least_change_taken_as_resolved": "26%"}, "refractive index": {"bar": "missed, with an error in a change of 4.1% among films, against a bar of 3.5% and 19% for predicting no change", "least_change_taken_as_resolved": "7%"}, "dielectric constant κ": {"bar": "missed, with an error in a change of 37% (45% among films), against a bar of 15% and 90% for predicting no change", "least_change_taken_as_resolved": "57%"}, "Tauc gap": {"bar": "missed, with an error in a change of 23%, against a bar of 9% and 39% for predicting no change", "least_change_taken_as_resolved": "26%"}, "mean bond length": {"bar": "missed, with an error in a change of 2.7% among films, against a bar of 2% and 22% for predicting no change", "least_change_taken_as_resolved": "4%"}, "mean coordination number": {"bar": "missed, with an error in a change of 13% (15% among films), against a bar of 10% and 69% for predicting no change", "least_change_taken_as_resolved": "17%"}}}, "atoms_in_the_cell": {"Hf": 34, "N": 24, "O": 36, "Si": 2}, "density_g_per_cm3": 9.835, "youngs_modulus_gpa": 142.632, "mean_coordination": 5.944, "mean_bond_length_angstrom": 2.118, "formation_energy_ev_per_atom": -2.822, "bulk_modulus_gpa": 161.653, "shear_modulus_gpa": 52.712, "failures": [], "structure_from_the_learned_potential": {"cubic_cell_side_angstrom": 10.586, "positions_angstrom": {"Hf": [[9.638, 3.131, 8.056], [9.038, 6.911, 2.958], [2.879, 10.145, 3.443], [8.245, 2.108, 5.069], [0.192, 9.774, 8.278], [6.73, 7.192, 8.221], [8.439, 8.046, 0.127], [0.943, 4.229, 5.756], [9.959, 10.123, 2.689], [6.386, 10.15, 3.304], [2.892, 2.984, 2.245], [3.987, 2.023, 5.326], [7.91, 0.052, 8.091], [0.443, 4.485, 0.373], [8.183, 8.732, 5.362], [2.734, 3.454, 8.68], [4.234, 5.533, 0.584], [2.46, 7.338, 8.8], [3.828, 5.192, 6.482], [4.804, 8.873, 0.293], [4.365, 7.358, 3.531], [10.024, 6.73, 8.228], [7.459, 4.937, 0.151], [0.568, 0.761, 5.492], [1.348, 0.752, 0.499], [6.443, 3.639, 7.441], [5.106, 2.008, 10.249], [1.476, 5.68, 3.298], [1.356, 7.835, 1.009], [1.386, 7.959, 5.411], [3.109, 10.566, 8.414], [6.107, 4.676, 4.26], [4.873, 9.529, 5.967], [8.247, 1.778, 0.537]], "N": [[7.93, 6.484, 1.36], [9.841, 0.635, 0.998], [6.79, 0.976, 1.9], [0.659, 6.584, 9.923], [3.164, 5.488, 8.465], [10.014, 5.066, 6.973], [8.994, 8.829, 8.832], [2.591, 3.338, 6.623], [1.556, 0.188, 7.104], [7.764, 4.118, 5.766], [3.286, 8.72, 5.048], [4.776, 2.992, 3.213], [4.691, 0.299, 4.329], [5.106, 5.859, 2.356], [2.039, 5.963, 5.426], [2.314, 7.493, 2.913], [5.14, 3.633, 5.778], [6.441, 3.255, 0.827], [3.354, 7.473, 0.156], [0.657, 3.649, 9.126], [4.898, 2.923, 8.569], [8.246, 9.003, 3.231], [1.612, 9.574, 9.753], [0.904, 7.933, 7.411]], "O": [[7.947, 3.823, 8.914], [5.808, 5.884, 9.96], [5.819, 5.681, 7.387], [7.084, 0.992, 9.665], [9.967, 7.759, 4.796], [9.399, 10.123, 6.392], [4.371, 0.699, 6.917], [7.75, 6.188, 4.364], [1.819, 3.751, 3.835], [0.07, 6.065, 1.937], [8.258, 6.407, 9.34], [6.71, 9.092, 7.17], [2.292, 4.994, 1.512], [9.66, 1.072, 8.648], [1.132, 2.711, 1.153], [4.855, 6.137, 5.018], [9.171, 3.726, 0.65], [10.167, 2.505, 6.082], [7.369, 3.091, 3.432], [6.532, 8.451, 10.029], [2.229, 1.316, 4.384], [1.412, 9.79, 1.865], [3.072, 1.015, 1.756], [9.955, 8.389, 1.427], [9.681, 1.147, 3.949], [6.066, 8.463, 4.655], [3.94, 8.665, 7.962], [7.3, 0.271, 4.985], [4.75, 9.101, 2.289], [0.886, 9.747, 4.272], [8.263, 6.937, 6.679], [2.577, 1.568, 9.57], [10.044, 5.193, 4.379], [7.591, 1.826, 7.056], [4.566, 0.001, 10.004], [3.776, 3.467, 0.367]], "Si": [[8.797, 5.47, 5.635], [6.197, 2.532, 2.373]]}}, "structure_relaxed_by_dft": {"cubic_cell_side_angstrom": 10.592, "positions_angstrom": {"Hf": [[9.64, 3.128, 8.059], [9.047, 6.898, 2.975], [2.873, 10.131, 3.437], [8.249, 2.098, 5.073], [0.184, 9.774, 8.282], [6.739, 7.203, 8.226], [8.46, 8.039, 0.121], [0.948, 4.241, 5.759], [9.967, 10.131, 2.686], [6.402, 10.143, 3.28], [2.88, 2.976, 2.246], [3.986, 2.022, 5.303], [7.898, 0.047, 8.101], [0.437, 4.5, 0.393], [8.188, 8.754, 5.369], [2.72, 3.46, 8.688], [4.238, 5.528, 0.6], [2.471, 7.34, 8.824], [3.846, 5.194, 6.494], [4.796, 8.87, 0.276], [4.412, 7.37, 3.553], [10.035, 6.708, 8.228], [7.454, 4.938, 0.145], [0.57, 0.761, 5.487], [1.353, 0.754, 0.483], [6.444, 3.62, 7.438], [5.09, 2.004, 10.257], [1.5, 5.703, 3.308], [1.35, 7.85, 1.028], [1.388, 7.986, 5.44], [3.127, 10.57, 8.401], [6.104, 4.675, 4.25], [4.899, 9.562, 5.949], [8.273, 1.786, 0.491]], "N": [[7.952, 6.477, 1.357], [9.849, 0.631, 0.983], [6.828, 0.966, 1.885], [0.642, 6.593, 9.942], [3.168, 5.494, 8.473], [10.0, 5.072, 6.957], [8.976, 8.83, 8.824], [2.588, 3.35, 6.63], [1.549, 0.172, 7.099], [7.776, 4.106, 5.763], [3.293, 8.743, 5.067], [4.776, 2.962, 3.202], [4.698, 0.295, 4.311], [5.105, 5.854, 2.384], [2.055, 5.979, 5.439], [2.332, 7.529, 2.935], [5.14, 3.644, 5.771], [6.441, 3.252, 0.825], [3.343, 7.46, 0.173], [0.646, 3.686, 9.121], [4.887, 2.924, 8.569], [8.25, 9.002, 3.241], [1.622, 9.577, 9.76], [0.904, 7.929, 7.442]], "O": [[7.947, 3.817, 8.916], [5.805, 5.915, 9.988], [5.843, 5.67, 7.416], [7.052, 0.988, 9.659], [9.973, 7.777, 4.809], [9.408, 10.154, 6.406], [4.361, 0.713, 6.91], [7.742, 6.184, 4.365], [1.83, 3.769, 3.847], [0.099, 6.09, 1.943], [8.265, 6.411, 9.346], [6.709, 9.097, 7.17], [2.298, 4.997, 1.525], [9.634, 1.086, 8.697], [1.135, 2.716, 1.138], [4.887, 6.148, 5.043], [9.176, 3.731, 0.639], [10.177, 2.503, 6.086], [7.366, 3.073, 3.437], [6.548, 8.461, 10.063], [2.233, 1.313, 4.369], [1.398, 9.811, 1.861], [3.068, 1.013, 1.735], [9.951, 8.386, 1.452], [9.673, 1.137, 3.953], [6.066, 8.464, 4.643], [3.958, 8.658, 8.007], [7.287, 0.25, 4.998], [4.782, 9.099, 2.271], [0.885, 9.75, 4.265], [8.26, 6.94, 6.677], [2.583, 1.568, 9.558], [10.055, 5.229, 4.367], [7.594, 1.826, 7.058], [4.55, 10.587, 10.017], [3.771, 3.475, 0.366]], "Si": [[8.793, 5.475, 5.639], [6.206, 2.51, 2.368]]}}, "run_times": ["melt and quench on the learned potential PET-MAD-S 1.6 (with VASP's single points, to correct its pressure), 6 runs (96 to 104 atoms): 7,965 to 9,287 s each on 4 vCPUs (AMD EPYC).", "r²SCAN+rVV10 relaxation in VASP, 6 runs (96 to 104 atoms): 227 to 856 s each on 16 vCPUs (AMD EPYC, Intel Xeon).", "r²SCAN response to a field in VASP, 4 runs (96 to 104 atoms): 726 to 1,802 s each on 16 vCPUs (AMD EPYC, Intel Xeon).", "r²SCAN+rVV10 force constants in VASP, 4 runs (96 to 104 atoms): 558 to 687 s each on 16 vCPUs (AMD EPYC, Intel Xeon).", "r²SCAN+rVV10 elastic constants in VASP, 6 runs (96 to 104 atoms): 797 to 1,229 s each on 16 vCPUs (AMD EPYC, Intel Xeon).", "HSE06 levels in VASP, 4 runs (96 to 104 atoms): 171 to 343 s each on 16 vCPUs (AMD EPYC, Intel Xeon).", "r²SCAN optical spectrum in VASP, 4 runs (96 to 104 atoms): 535 to 901 s each on 16 vCPUs (AMD EPYC, Intel Xeon)."]}